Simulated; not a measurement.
{"formula": "LiBa5GaN3F5", "space_group": "Pnma", "property": "orbital make-up of the electronic states", "method": {"name": "r²SCAN, with Löwdin's projections of the states", "program": "our DFT code", "known_error": "In our tests on 61 crystals, our DFT code and VASP agreed within 0.05 eV on a centre and 1 point on a share nine times in ten, but another choice of orbitals often changes a share by 10 to 60% of itself, and typically moves a centre by 0.1 eV, or by 0.3 for an early metal's d and 0.7 for a metal's p."}, "notes": ["Our DFT code projects the states on free atoms' orbitals, made orthogonal by Löwdin's method, and our own script averages over energy, so counts and shares are approximate.", "A shell's centre is the mean energy of the middle 80% of its filled states, over all its element's atoms, and its marks are the means around their 10% and 90% points. Its count includes its share of the bonds, so a formally empty shell has one too.", "What a shell has below the lowest energy that is counted, as in the 2s bands of N, O and F, is left out, so its count can be short.", "Energies are from the valence-band top, and states are counted down to −12 eV, or −17 for Ba 5p and Ga 4s. A shell may have gaps between its marks, so its centre is a mean and needn't be a level. Weight in a distant band can pull a mark far out, and the centre too.", "The shares of the highest filled and the lowest empty state are means over any states that are degenerate with them. Those within 0.3 eV can differ, since a flatter band nearby can outweigh that state.", "The rest of the states lies in shells that aren't named, such as most elements' outer s, or in no orbital, as between the atoms. At the lowest empty state it is so large that the named shells are a poor description. Most metals' empty p shells aren't projected on, so their neighbours' counts and shares take in part of that weight.", "The empty d shell of Ba is projected on for the shares, and not for the counts.", "The d shell of Ba is wide enough to take in part of the neighbours' states, so its weight in the filled states can be too high.", "These states are calculated without spin–orbit coupling, which would split Ba 5p.", "The remaining notes are on the crystal's structure and ground state.", "The gap in r²SCAN is typically 20 to 30% too narrow, by our tests."], "structure": {"cell": {"a": 15.386, "b": 5.701, "c": 12.192}, "sites": [["Li", "4c", 0.0486, 0.25, 0.0955], ["Ba", "4c", 0.0106, 0.25, 0.3779], ["Ba", "4c", 0.0637, 0.25, 0.8176], ["Ba", "4c", 0.245, 0.25, 0.2217], ["Ba", "4c", 0.3354, 0.25, 0.8672], ["Ba", "4c", 0.3443, 0.25, 0.5301], ["Ga", "4c", 0.1414, 0.25, 0.5758], ["N", "4c", 0.0205, 0.25, 0.6013], ["N", "4c", 0.1853, 0.25, 0.4282], ["N", "4c", 0.2185, 0.25, 0.6978], ["F", "4a", 0, 0, 0], ["F", "4c", 0.1735, 0.25, 0.0095], ["F", "4c", 0.4065, 0.25, 0.3141], ["F", "8d", 0.089, 0.0127, 0.1993]], "relaxed_in": "r²SCAN", "starting_structure": "a calculated one from the Materials Project"}, "values": {"filled_shells": {"Ba 5p": {"electrons_per_atom": 5.9, "centre_eV": -12.55, "lower_mark_eV": -13.4, "upper_mark_eV": -11.0}, "Ga 4s": {"electrons_per_atom": 0.9, "centre_eV": -7.35, "lower_mark_eV": -14.9, "upper_mark_eV": -4.3}, "Ga 4p": {"electrons_per_atom": 1.3, "centre_eV": -2.57, "lower_mark_eV": -9.6, "upper_mark_eV": -1.7}, "N 2p": {"electrons_per_atom": 4.5, "centre_eV": -1.11, "lower_mark_eV": -3.0, "upper_mark_eV": -0.3}, "F 2p": {"electrons_per_atom": 5.7, "centre_eV": -5.54, "lower_mark_eV": -6.3, "upper_mark_eV": -5.0}}, "shares_within_0.3_eV_of_the_valence_band_top_percent": {"N 2p": 81, "Ba 5d": 10, "F 2p": 1, "the rest": 8}, "shares_within_0.3_eV_of_the_conduction_band_bottom_percent": {"Ba 5d": 52, "Ga 4p": 17, "N 2p": 16, "F 2p": 1, "the rest": 14}, "shares_of_the_highest_filled_state_percent": {"N 2p": 86, "Ba 5d": 8, "the rest": 6}, "shares_of_the_lowest_empty_state_percent": {"Ba 5d": 29, "N 2p": 9, "Ga 4s": 2, "F 2p": 1, "the rest": 59}}, "ground_state": {"method": "r²SCAN", "program": "our DFT code", "energy_above_hull_meV_per_atom": 0, "magnetic_order": "none"}, "notes_on_the_results": {"notes": ["The highest energy at which Ba 5p holds most of the states is −11.20 eV, with no empty range between that and the next filled states."]}, "run_times": {"this_property": ["Our DFT code, r²SCAN single point with density of states, 2 runs (60 atoms, 45 k-points, 200-point k-mesh for the density of states): 6.5 to 7.9 min each on 16 vCPUs (Intel Xeon).", "Of these, the runs added for the analysis of the shells (methods run: r²SCAN) used 1.7 vCPU-hours.", "Of these, the runs added for the analysis of the band edges (methods run: r²SCAN) used 2.1 vCPU-hours.", "A calculation may also rest on runs that weren't added for it."]}}